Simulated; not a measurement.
{"formula": "Zn3Mn2Ta6O20", "space_group": "P1", "property": "relaxed structure and formation energy", "method": {"name": "r²SCAN+U (U = 1.7 eV on Mn)", "program": "dft", "known_error": "On oxides and halides with a U in our tests, it missed measured formation enthalpies by 0.03 eV per atom and volumes by 1% on average. Its competing phases and elements may have used any of our builds. Put on one zero, their energies agreed within 0.13 meV per atom in nine of ten, but about one magnetic run in fifty ended in another state."}, "notes": ["A learned potential took the relaxation's first steps, and DFT finished it. No distortion of lower symmetry was looked for, except any that an order of spins or orbitals brings, so the crystal may be unstable against one.", "The values with spin–orbit coupling rest on a further run, with no atom moved and the spins started along c. All the others leave it out.", "The hull is built from a list of measured and predicted phases of these elements, in the same method. Most of those were relaxed by a learned potential and then loosely by DFT, which in a few left the potential's cell as it was.", "The energies of the metals with a U, and of O₂, F₂ and Cl₂, each have a shift that is fitted to measured formation enthalpies.", "A label such as Zn1 counts that element's sites, in the structure's order.", "The formation energy is relative to hcp Zn, Mn's fitted energy, bcc Ta and O₂'s fitted energy.", "In our tests on oxides of divalent Mn or Ni, the gap in r²SCAN with a U was mostly too narrow, by up to 1.8 eV.", "r²SCAN+U can choose the wrong magnetic order, or give one to a crystal that really has none."], "caution": "Some of these results are doubtful; see the notes after them.", "values": {"formation_energy_eV_per_atom": -2.752, "energy_above_hull_meV_per_atom": 52, "band_gap_eV": 2.1, "density_g_per_cm3": 7.68, "volume_Å3_per_atom": 11.94, "magnetic_order": "ferrimagnetic", "kind_of_order_is_decided_in_this_method": true, "net_moment_μB_per_formula_unit": 0.0, "formation_energy_with_spin_orbit_eV_per_atom": -2.749, "band_gap_with_spin_orbit_eV": 2.09, "dimensions_of_bonding": 3, "is_polar": true, "nearest_neighbours_Å": {"Zn–O": 1.86, "Ta–O": 1.9, "Mn–O": 2.05}, "neighbours": {"Zn1": "4 O at 1.86 to 2.12 Å [ZnO₄, with angles of 83 to 138°]", "Zn2": "6 O (4 at 1.98 to 2.10 and 2 at 2.48 to 2.49 Å) [ZnO₆ octahedron, uneven bonds, angles 71 to 110°]", "Zn3": "6 O at 2.01 to 2.39 Å [ZnO₆ octahedron, uneven bonds, angles 75 to 105°]", "Mn1 and Mn2": "6 O at 2.05 to 2.38 Å [MnO₆ octahedron, uneven bonds, angles 72 to 107°]", "Ta1, Ta2, Ta3, Ta4, Ta5 and Ta6": "6 O at 1.90 to 2.16 Å [TaO₆ octahedron, uneven bonds, angles 76 to 99°]", "O1, O10, O11 and O20": "2 Ta at 1.98 to 2.09 Å and 1 Zn at 1.98 to 2.18 Å", "O2, O12 and O14": "2 Ta at 1.94 to 2.01 Å and 1 Mn at 2.19 to 2.38 Å", "O3 and O15": "2 Ta at 1.95 to 2.01 Å and 1 Zn at 2.09 to 2.14 Å", "O4": "2 Ta at 1.96 and 2.16 Å, 1 Zn at 2.12 Å and 1 Mn at 2.37 Å", "O5": "2 Ta at 1.93 and 2.13 Å and 2 Zn at 2.05 and 2.49 Å", "O6, O7, O16 and O17": "2 Ta at 1.96 to 2.05 Å and 1 Mn at 2.05 to 2.18 Å", "O8 and O9": "1 Ta at 1.90 to 1.92 Å, 1 Zn at 2.00 to 2.06 Å and 1 Mn at 2.14 to 2.15 Å", "O13": "2 Ta at 1.94 and 1.95 Å (139° apart) and 1 Zn at 2.39 Å", "O18": "2 Zn at 1.86 and 2.16 Å, 1 Ta at 1.98 Å and 1 Mn at 2.26 Å", "O19": "2 Zn at 1.89 and 2.48 Å, 1 Ta at 1.90 Å and 1 Mn at 2.30 Å"}, "shortest_distances_of_other_pairs_Å": {"Zn–Mn": 2.98, "Zn–Zn": 3.04, "Mn–Ta": 3.1, "Zn–Ta": 3.1, "Ta–Ta": 3.12}, "lowest_mixture_of_other_formulas": [{"formula": "MnTa2O6", "space_group": "Pbcn", "share_of_atoms": 0.581, "formation_energy_eV_per_atom": -3.002, "structure_is_from": "the Materials Project"}, {"formula": "Zn3Ta2O8", "space_group": "C2/c", "share_of_atoms": 0.419, "formation_energy_eV_per_atom": -2.53, "structure_is_from": "the Materials Project"}], "energy_above_that_mixture_meV_per_atom": 52}, "structure": {"cell": {"a": 7.141, "b": 7.206, "c": 7.654, "alpha": 75.65, "beta": 76.04, "gamma": 85.97}, "sites": [["Zn", "1a", 0, 0, 0], ["Zn", "1a", 0.2492, 0.7623, 0.7528], ["Zn", "1a", 0.7118, 0.2996, 0.7733], ["Mn", "1a", 0.1231, 0.6484, 0.246], ["Mn", "1a", 0.5971, 0.1736, 0.2454], ["Ta", "1a", 0.0724, 0.131, 0.3859], ["Ta", "1a", 0.2538, 0.3216, 0.6322], ["Ta", "1a", 0.4363, 0.9669, 0.0034], ["Ta", "1a", 0.5779, 0.6194, 0.3914], ["Ta", "1a", 0.7721, 0.8178, 0.6222], ["Ta", "1a", 0.9139, 0.4864, 0.0053], ["O", "1a", 0.0457, 0.8799, 0.5973], ["O", "1a", 0.0541, 0.371, 0.2066], ["O", "1a", 0.1551, 0.482, 0.8056], ["O", "1a", 0.1653, 0.9814, 0.1994], ["O", "1a", 0.2568, 0.0838, 0.8165], ["O", "1a", 0.3007, 0.5655, 0.426], ["O", "1a", 0.3247, 0.1761, 0.4256], ["O", "1a", 0.3334, 0.7333, 0.9899], ["O", "1a", 0.485, 0.2229, 1.0012], ["O", "1a", 0.5109, 0.7732, 0.5891], ["O", "1a", 0.5372, 0.3761, 0.5964], ["O", "1a", 0.5547, 0.8615, 0.2101], ["O", "1a", 0.6627, 0.9674, 0.802], ["O", "1a", 0.675, 0.4723, 0.2071], ["O", "1a", 0.7759, 0.5745, 0.8033], ["O", "1a", 0.8012, 0.0619, 0.4176], ["O", "1a", 0.8352, 0.6708, 0.4194], ["O", "1a", 0.8537, 0.2237, 1.0002], ["O", "1a", 0.9602, 0.74, 0.013], ["O", "1a", 0.9974, 0.2764, 0.5966]], "relaxed_in": "r²SCAN+U (U = 1.7 eV on Mn)", "before_relaxation": {"source": "a calculated one from the Materials Project", "space_group": "P1", "cell": {"a": 7.24, "b": 7.284, "c": 7.745, "alpha": 75.66, "beta": 75.98, "gamma": 86.15}, "sites": [["Zn", "1a", 0, 0, 0], ["Zn", "1a", 0.2464, 0.7655, 0.7532], ["Zn", "1a", 0.7134, 0.2964, 0.7685], ["Mn", "1a", 0.1202, 0.6487, 0.2452], ["Mn", "1a", 0.5952, 0.1791, 0.2416], ["Ta", "1a", 0.0678, 0.1296, 0.3853], ["Ta", "1a", 0.2553, 0.3191, 0.6276], ["Ta", "1a", 0.4364, 0.9667, 0.0015], ["Ta", "1a", 0.5754, 0.6201, 0.3883], ["Ta", "1a", 0.7697, 0.815, 0.6203], ["Ta", "1a", 0.9159, 0.4844, 0.0018], ["O", "1a", 0.0418, 0.8795, 0.5946], ["O", "1a", 0.049, 0.3694, 0.2055], ["O", "1a", 0.1533, 0.4777, 0.802], ["O", "1a", 0.164, 0.9821, 0.1973], ["O", "1a", 0.2573, 0.0821, 0.8127], ["O", "1a", 0.3008, 0.5628, 0.4216], ["O", "1a", 0.3218, 0.1746, 0.4217], ["O", "1a", 0.3332, 0.7326, 0.9907], ["O", "1a", 0.4842, 0.2233, 0.9976], ["O", "1a", 0.5092, 0.7702, 0.5875], ["O", "1a", 0.5355, 0.3755, 0.5927], ["O", "1a", 0.553, 0.8616, 0.2078], ["O", "1a", 0.6582, 0.9659, 0.7977], ["O", "1a", 0.6765, 0.476, 0.2031], ["O", "1a", 0.775, 0.5742, 0.8018], ["O", "1a", 0.7981, 0.0618, 0.4168], ["O", "1a", 0.8326, 0.6727, 0.4153], ["O", "1a", 0.8504, 0.2226, 0.9983], ["O", "1a", 0.9642, 0.7387, 0.0069], ["O", "1a", 0.9975, 0.2747, 0.5937]]}}, "notes_on_the_results": {"notes": ["Through its 4 O, Zn1 shares edges with 1 Zn, 1 Mn and 1 Ta, and corners with 1 Zn (Zn–O–Zn 112°), 1 Mn and 4 Ta. Through its 6 O, Zn2 shares edges with 1 Zn, 1 Mn and 2 Ta, and corners with 6 Ta. Through its 6 O, Zn3 shares edges with 1 Mn and 2 Ta, and corners with 1 Zn (Zn–O–Zn 112°) and 6 Ta. Through its 6 O, Mn1 shares edges with 2 Zn and 2 Ta, and corners with 6 Ta. Through its 6 O, Mn2 shares edges with 1 Zn and 2 Ta, and corners with 1 Zn and 6 Ta. Through its 6 O, each Ta shares edges with 0 to 3 Zn, 0 to 2 Mn and 0 to 2 Ta, and corners with 0 to 5 Zn, 0 to 4 Mn and 2 to 4 Ta (Ta–O–Ta 132 to 141°).", "No other structure of this formula was found to lie lower.", "Its opposed Mn moments are equal, as in an antiferromagnet, and it counts as ferrimagnetic only because no symmetry relates their sites.", "Occupations of the d shells' natural orbitals, out of 1 for each spin, with U = 1.7 eV on Mn: Mn1, majority 1.00, 0.99 × 3, 0.98 and minority 0.09, 0.08, 0.04, 0.03, 0.02; Mn2, majority 1.00 × 3, 0.99, 0.98 and minority 0.09, 0.08, 0.03, 0.02 × 2.", "Whether the band gap is direct is left open, since the calculated cell is nearly 2 copies of a smaller one, whose bands it folds together."]}, "run_times": {"relaxation_and_ground_state": ["The learned potential PET-OMat, first guess at the structure, which DFT may not use (31 atoms): 15 s on 4 vCPUs (AMD EPYC).", "r²SCAN+U single point, 6 runs (spin-polarised): from 57 s (31 atoms, 24 k-points, light settings) to 5.6 min (31 atoms, 120 k-points) on 4 vCPUs, summing to 13 min.", "r²SCAN+U single point, 16 runs (spin-polarised): from 13 s (31 atoms, 18 k-points, light settings) to 4.4 min (62 atoms, 60 k-points) on 16 vCPUs, summing to 14 min.", "r²SCAN+U single point, 4 runs (62 atoms, 12 k-points, spin-polarised, light settings): 4 s each on one H100 GPU, summing to 16 s.", "r²SCAN+U relaxation (31 atoms, 36 k-points, spin-polarised, 6 steps): 75 s on 16 vCPUs (Intel Xeon).", "r²SCAN+U single point with band energies, 2 runs (31 atoms, 120 k-points, spin-polarised): 6 s (bands at 30 k-points) and 7 s (bands at 77 k-points) on one H100 GPU.", "r²SCAN+U single point with band energies (31 atoms, 18 k-points, bands at 15 k-points, spin-polarised): 38 s on 4 vCPUs (AMD EPYC 9R45).", "r²SCAN+U+SOC single point with band energies (31 atoms, 18 k-points, bands at 15 k-points): 24 s on one H100 GPU.", "Together these used 5.1 vCPU-hours and 52 s of an H100."]}}